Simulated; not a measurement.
{"formula": "DyCuCd", "space_group": "P-62m", "property": "optical response and colour of a metal", "method": {"name": "r²SCAN", "program": "our DFT code", "known_error": "In our tests on 21 metals, its reflectance near 633 nm missed the measured one by 4 percentage points in the median, but by 19 to 28 in copper, TiN and AuAl₂, and in an earlier test by 38 in VN."}, "notes": ["The spectrum is that of independent particles, without local fields or spin–orbit coupling. The free electrons' damping isn't calculated, but taken as 0.1 eV. The transitions between bands are smeared by 0.1 eV, and their lifetimes, which would smooth peaks and dips, are left out.", "A reflectance is a flat surface's at normal incidence, and the colour is that of its mirror reflection in daylight. They and ε are means over polarisations. The film is free-standing and has that mean ε, and the sunlight is AM1.5G. The sphere is far smaller than the wavelength, and a value for a range is a mean over photon energy. The dip is the lowest clear local minimum from 390 to 750 nm, and its place is only rough.", "r²SCAN puts the filled d bands of Cu too high, so any transitions from them begin too low, in a true metal by some tenths of an eV. The 4f electrons of Dy are held in the core, so every transition from or to them is missing.", "The lowest plasmon is taken as the first energy at which ε₁ rises through zero with an ε₂ under 2, or under 5 if that zero is sharp. The strongest peak of energy loss can lie far higher. Over 8 eV ε₁ often grazes zero, so the plasmon can be many eV wide, and another zero could have counted. Its energy hasn't been tested against measurement.", "The remaining notes are on the crystal's structure and ground state.", "Dy is calculated as trivalent, with its 4f electrons held in the core, so their moment and levels are left out. Its PAW file is pslibrary's, regenerated with an added f projector that was set by agreement with VASP."], "values": {"unscreened_plasma_energy_of_free_electrons_eV": 4.29, "least_unscreened_plasma_energy_over_polarisations_eV": 3.71, "polarisation_of_plasmon_and_onset": "along c", "lowest_plasmon_eV": 12.13, "interband_onset_eV": null, "reflectance_percent": {"450 nm": 56, "550 nm": 53, "633 nm": 47, "650 nm": 47}, "permittivity_at_633_nm": {"ε1": 0.48, "ε2": 14}, "dip_in_reflectance": {"wavelength_nm": 630, "reflectance_percent": 47}, "interband_ε2": {"0.5 eV": 76, "0.75 eV": 52, "1 eV": 32, "1.25 eV": 19, "1.5 eV": 14, "2 eV": 14, "3 eV": 8.6, "5 eV": 6.4}, "colour_CIELAB": {"L*": 78, "a*": -6, "b*": -3, "C*": 7}, "sunlight_absorbed_by_an_opaque_piece_percent": 38, "daylight_through_a_10_nm_film_percent": 26, "width_of_hyperbolic_range_eV": 0.0, "absorption_of_a_small_sphere_in_water_um2_per_um3": {"400 to 700 nm": 21, "700 to 1350 nm": 7.2}, "mean_interband_ε2_from_800_to_2500_nm": 35}, "structure": {"cell": {"a": 7.391, "c": 3.89}, "sites": [["Dy", "3f", 0.412, 0, 0], ["Cu", "1a", 0, 0, 0], ["Cu", "2d", "1/3", "2/3", 0.5], ["Cd", "3g", 0.75, 0, 0.5]], "relaxed_in": "r²SCAN", "starting_structure": "a calculated one from the Materials Project"}, "ground_state": {"method": "r²SCAN", "program": "our DFT code", "energy_above_hull_meV_per_atom": 3, "magnetic_order_without_4f_moments": "none"}, "notes_on_the_results": {"notes": ["The free electrons' plasma energy is 4.29 eV (3.7 across c and 5.3 along c). The plasmon is given for light polarised along c, where the crystal conducts best. That polarisation's ε₁ first rises through zero at 1.98 eV, but with an ε₂ of 13 that is too damped to count as a plasmon. The lowest zero that is sharp, or has little loss, is the plasmon at 12.13 eV.", "Up to 8 eV, the mean ε₂ of the transitions between bands has a local peak of 18 at 2.3 eV. For light polarised along c, the ε₂ of the transitions between bands is already over 1 at 0.3 eV, the lowest energy that is looked at, so no onset is given. A clear window, in which it stays under 1 just above the plasmon, is looked for only where the plasmon lies under 5 eV.", "At 633 nm, by axis, ε is 0.79 + 14i across c and −0.14 + 13i along c.", "Between 0.5 and 5 eV, a small sphere of it in water absorbs with its most prominent peak at 1.72 eV, where its cross-section for each volume is 16 μm² per μm³ and ε is −4.2 + 8.7i for the polarisation that absorbs most. By 5 eV that cross-section has risen further, to 73. The sphere's plasmon needs ε₁ near −3.5 and a small ε₂.", "From 3.04 eV to 3.58 eV, ε₁ is negative for one polarisation and positive for another, and that is the widest of several such stretches. But to count as hyperbolic it has to be larger in size than ε₂ in both, and no such range is 0.05 eV wide. Within that stretch it comes nearest at 3.16 eV, where ε is −3.7 + 9.0i across c and 1.1 + 7.7i along c.", "The remaining notes are on the crystal's structure and ground state.", "In r²SCAN the crystal came out without moments, but a metal with much Dy can have a lower state with weak 5d moments, as the element has. Its formation energy, and any height above the hull, would then be slightly too high."]}, "run_times": {"this_property": ["Our DFT code, r²SCAN single point with independent-particle optics (9 atoms, 396 k-points, 68 empty bands): 46 min on 4 vCPUs (AMD EPYC)."]}}